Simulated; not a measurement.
{"material": "amorphous In₁₄Sn₈Se₇₈", "family": "selector and phase-change alloys", "design": {"base": "Se", "second": "Sn", "second_percent": 8, "third": "In", "third_percent": 14, "fourth": null, "fourth_percent": 0}, "nominal_atomic_percent": {"In": 14.0, "Se": 78.0, "Sn": 8.0}, "method": "One cell of this glass, which learned potentials quenched from the melt and DFT then relaxed. One cell's values scatter about the glass's. The melts were cooled under a load, which was chosen to bring six trial glasses near their measured densities. So fast a quench leaves more disorder than a real glass has, and the composition may really crystallise or unmix. VASP then calculated the cells in r²SCAN+rVV10 at one k-point, without spin. A cell counts as relaxed if no force is over 0.15 eV/Å. A learned potential proposes how the ions follow a strain or a field, and directions in which it slides are pinned. That can leave one cell's modulus a fifth too high. The moduli are Voigt's averages, an upper bound. Neighbours are counted within 0.4 Å of the sum of their covalent radii but not across four-membered rings, and their means are over the atoms. The mean bond length averages each kind of bond's median. The formation energy is from the elements' crystals and molecules, whose runs had their own cutoff and k-meshes, with no correction. The electrons' responses are plain r²SCAN's. The spectrum is of independent electrons on a finer mesh, with the empty bands raised by HSE06's shift. Tauc's line is fitted where α is 100,000 to 400,000 per cm. The index is at 1550 nm, from that spectrum alone. The index leaves out the defects' absorption, below the Tauc gap or under 0.25 eV in r²SCAN. A nearly gapless cell's index can be a fifth from the others'.", "check_against_measurements": {"summary": "Against measurements on chalcogenide films and glasses, this method's mean error, and its root-mean-square error in a change, were: density 3% low and 4% (32 cases, and 1 with no value); Young's modulus 14% low and 20% (32 cases); index 7% high and 11% (18 cases); dielectric constant κ 4% high and 24% (8 cases, and 2 with no value); Tauc gap 22% low and 29% (27 cases). Over amorphous materials of all sorts, they were 1% high and 2% for 50 bond lengths, and 1% high and 13% for 53 coordination numbers. Between like materials the Tauc gap did no better than predicting no change. There were too few cases to judge dielectric constant κ. No formation energy or thermal conductivity was compared.", "properties": {"density": {"bar": "met", "least_change_taken_as_resolved": "10%"}, "Young's modulus": {"bar": "missed, with an error in a change of 20%, against a bar of 13% and 44% for predicting no change", "least_change_taken_as_resolved": "22%"}, "refractive index": {"bar": "missed, with an error in a change of 11%, against a bar of 3.5% and 22% for predicting no change", "least_change_taken_as_resolved": "13%"}, "mean bond length": {"bar": "missed, with an error in a change of 2.7% among films, against a bar of 2% and 22% for predicting no change", "least_change_taken_as_resolved": "4%"}, "mean coordination number": {"bar": "missed, with an error in a change of 13% (15% among films), against a bar of 10% and 69% for predicting no change", "least_change_taken_as_resolved": "17%"}}, "failed": {"Tauc gap, between like materials": "an error in a change of 29%, against a bar of 9% and 24% for predicting no change"}}, "atoms_in_the_cell": {"In": 14, "Se": 78, "Sn": 8}, "density_g_per_cm3": 5.036, "youngs_modulus_gpa": 23.153, "mean_coordination": 2.88, "mean_bond_length_angstrom": 2.596, "formation_energy_ev_per_atom": -0.219, "bulk_modulus_gpa": 18.413, "shear_modulus_gpa": 8.971, "failures": [], "structure_from_the_learned_potential": {"cubic_cell_side_angstrom": 14.129, "positions_angstrom": {"In": [[9.371, 9.194, 13.934], [5.598, 8.966, 13.064], [6.046, 2.094, 5.591], [7.93, 6.482, 11.602], [10.485, 3.673, 10.2], [0.372, 13.218, 3.161], [0.71, 9.589, 6.126], [4.127, 13.949, 2.549], [9.225, 1.303, 8.042], [6.252, 11.177, 1.445], [2.788, 11.097, 0.506], [6.977, 3.966, 8.746], [8.282, 1.141, 12.352], [12.572, 5.793, 5.601]], "Se": [[1.131, 10.886, 12.394], [8.314, 2.203, 4.347], [9.399, 6.849, 6.269], [3.089, 6.952, 7.737], [1.456, 6.752, 11.216], [3.473, 3.821, 7.715], [5.074, 13.758, 5.25], [3.417, 9.218, 7.269], [13.24, 2.453, 12.37], [2.632, 13.795, 0.149], [0.481, 0.391, 0.764], [3.33, 13.231, 10.505], [5.412, 9.33, 5.986], [7.831, 13.006, 2.421], [14.056, 13.527, 9.797], [13.53, 4.202, 1.61], [6.799, 12.041, 7.972], [6.89, 4.03, 2.728], [12.387, 13.451, 6.37], [2.576, 4.779, 0.83], [10.508, 6.862, 0.23], [8.242, 10.306, 4.398], [12.133, 13.638, 4.032], [11.707, 9.408, 11.993], [10.701, 1.064, 1.49], [13.15, 3.484, 10.307], [11.371, 4.692, 2.597], [0.536, 10.822, 2.04], [13.064, 6.316, 8.088], [8.641, 11.77, 9.426], [7.944, 3.743, 11.232], [7.144, 8.802, 1.256], [12.134, 9.61, 5.148], [11.622, 11.592, 11.121], [4.321, 9.423, 10.536], [10.89, 10.725, 1.402], [6.669, 6.13, 3.886], [5.238, 3.32, 12.828], [4.248, 4.02, 9.917], [11.96, 7.637, 3.828], [0.219, 9.993, 8.67], [11.956, 1.426, 7.235], [2.458, 6.343, 4.622], [0.746, 4.743, 4.763], [8.454, 12.672, 13.011], [12.668, 12.887, 12.846], [13.082, 4.571, 13.5], [13.625, 7.65, 0.663], [2.806, 1.801, 5.549], [4.115, 11.329, 2.92], [4.785, 3.193, 3.207], [0.758, 1.888, 6.688], [2.853, 3.327, 13.174], [6.588, 1.345, 8.201], [10.4, 11.363, 7.954], [5.13, 11.626, 13.273], [9.253, 0.257, 5.551], [10.145, 0.936, 10.468], [11.61, 3.571, 4.622], [1.608, 0.698, 10.715], [3.466, 8.525, 0.703], [5.251, 6.369, 12.472], [6.846, 9.619, 7.825], [7.012, 6.694, 9.048], [10.728, 6.318, 11.004], [5.39, 4.525, 6.494], [11.085, 7.314, 8.9], [1.591, 12.029, 5.362], [9.523, 3.922, 7.743], [9.551, 2.563, 0.043], [7.975, 9.16, 11.727], [6.456, 0.588, 1.592], [8.468, 5.755, 14.122], [3.558, 13.26, 8.189], [1.496, 8.337, 3.958], [5.616, 1.013, 12.655], [8.906, 6.841, 3.915], [2.04, 1.303, 3.346]], "Sn": [[13.239, 10.139, 14.035], [10.544, 13.002, 0.2], [1.746, 6.979, 13.77], [7.398, 12.653, 5.1], [1.765, 9.223, 10.562], [4.547, 6.756, 9.999], [9.704, 9.441, 6.348], [1.028, 13.531, 7.426]]}}, "structure_relaxed_by_dft": {"cubic_cell_side_angstrom": 14.218, "positions_angstrom": {"In": [[9.492, 9.212, 13.802], [5.606, 9.005, 13.025], [6.236, 1.645, 6.162], [7.934, 6.488, 11.674], [10.67, 3.741, 10.237], [0.364, 13.253, 3.182], [0.726, 9.606, 6.094], [3.958, 13.914, 2.558], [9.503, 1.131, 8.269], [6.448, 11.405, 1.191], [2.836, 11.062, 0.466], [7.064, 3.839, 8.904], [8.719, 1.378, 12.576], [12.261, 6.013, 5.589]], "Se": [[1.197, 10.895, 12.422], [8.295, 2.132, 4.64], [9.391, 6.967, 6.316], [3.259, 6.893, 7.597], [1.42, 6.76, 11.207], [3.497, 3.683, 7.794], [5.225, 13.644, 5.227], [3.569, 9.178, 7.222], [13.483, 2.616, 12.425], [2.609, 13.768, 0.086], [0.457, 0.303, 0.713], [3.506, 13.769, 10.593], [5.631, 9.453, 6.063], [8.004, 13.267, 2.099], [0.068, 13.559, 9.856], [13.24, 4.12, 1.663], [6.815, 12.031, 8.436], [7.124, 4.293, 3.102], [12.565, 13.374, 6.322], [2.189, 4.821, 0.777], [10.483, 6.793, 0.219], [8.267, 10.288, 4.37], [12.24, 13.894, 4.022], [11.76, 9.533, 11.998], [11.267, 1.081, 1.229], [13.399, 3.711, 10.383], [11.13, 4.719, 2.629], [0.574, 10.868, 2.027], [12.973, 6.361, 8.081], [8.824, 11.981, 9.64], [8.058, 3.685, 11.401], [7.247, 8.96, 1.092], [12.134, 9.77, 5.318], [11.798, 11.709, 11.107], [4.36, 9.424, 10.468], [10.98, 10.71, 1.337], [6.528, 6.42, 4.013], [5.161, 3.388, 13.229], [4.296, 3.956, 9.981], [11.91, 7.962, 3.83], [0.291, 10.037, 8.669], [12.042, 1.214, 7.281], [2.222, 6.177, 4.575], [0.351, 4.781, 4.841], [8.521, 12.954, 12.971], [12.751, 12.944, 12.959], [12.793, 4.576, 13.624], [13.623, 7.771, 0.546], [2.841, 1.831, 5.51], [4.338, 11.34, 2.808], [4.969, 3.289, 2.627], [0.813, 1.734, 6.672], [2.741, 3.303, 13.342], [6.855, 1.112, 8.665], [10.378, 11.765, 7.872], [5.111, 11.678, 13.19], [9.309, 0.14, 5.625], [10.6, 1.074, 10.726], [11.468, 3.656, 4.671], [1.628, 0.951, 10.515], [3.475, 8.47, 0.634], [5.254, 6.376, 12.476], [6.993, 9.667, 8.001], [7.075, 6.534, 9.084], [10.775, 6.356, 11.075], [5.442, 4.138, 6.494], [11.043, 7.384, 8.961], [1.679, 12.057, 5.359], [9.589, 3.805, 7.823], [9.525, 2.521, 0.59], [7.99, 9.167, 11.629], [6.101, 1.308, 1.988], [8.404, 5.782, 0.017], [3.692, 13.324, 8.268], [1.472, 8.272, 3.942], [5.799, 1.208, 13.616], [8.803, 7.065, 3.978], [2.018, 1.333, 3.328]], "Sn": [[13.335, 10.299, 14.073], [10.567, 13.019, 0.227], [1.644, 7.076, 13.758], [7.589, 12.746, 4.607], [1.813, 9.234, 10.57], [4.575, 6.697, 9.961], [9.621, 9.634, 6.498], [1.182, 13.517, 7.494]]}}, "run_times": ["melt and quench on a learned NEP in LAMMPS, and an anneal on PET-MAD-S 1.6, 6 runs (100 atoms): 697 to 1,232 s each on 4 vCPUs (AMD EPYC, Intel Xeon).", "r²SCAN+rVV10 relaxation in VASP, 6 runs (100 atoms): 477 to 1,571 s each on 16 vCPUs (AMD EPYC, Intel Xeon).", "r²SCAN response to a field in VASP, with no result, 3 runs: 59 to 88 s each on 16 vCPUs (Intel Xeon).", "r²SCAN+rVV10 elastic constants in VASP, 6 runs (100 atoms): 654 to 1,434 s each on 16 vCPUs (AMD EPYC, Intel Xeon).", "HSE06 levels in VASP, 4 runs (100 atoms): 180 to 1,127 s each on 16 vCPUs (AMD EPYC, Intel Xeon).", "r²SCAN optical spectrum in VASP, 4 runs (100 atoms): 410 to 989 s each on 16 vCPUs (AMD EPYC, Intel Xeon).", "r²SCAN response to a field in VASP (100 atoms): 2,249 s on 16 vCPUs (AMD EPYC).", "r²SCAN+rVV10 force constants in VASP (100 atoms): 629 s on 16 vCPUs (AMD EPYC)."]}